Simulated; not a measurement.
{"formula": "KAgHfSeS2", "space_group": "P2_1/m", "property": "orbital make-up of the electronic states", "method": {"name": "r²SCAN, with Löwdin's projections of the states", "program": "our DFT code", "known_error": "In our tests on 61 crystals, our DFT code and VASP agreed within 0.05 eV on a centre and 1 point on a share nine times in ten, but another choice of orbitals often changes a share by 10 to 60% of itself, and typically moves a centre by 0.1 eV, or by 0.3 for an early metal's d and 0.7 for a metal's p."}, "notes": ["Our DFT code projects the states on free atoms' orbitals, made orthogonal by Löwdin's method, and our own script averages over energy, so counts and shares are approximate.", "A shell's centre is the mean energy of the middle 80% of its filled states, over all its element's atoms, and its marks are the means around their 10% and 90% points. Its count includes its share of the bonds, so a formally empty shell has one too.", "Energies are from the valence-band top, and states are counted down to −12 eV, or −17 for K 3p, Hf 5d, Se 4p and S 3p. A shell may have gaps between its marks, so its centre is a mean and needn't be a level. Weight in a distant band can pull a mark far out, and the centre too.", "The shares of the highest filled and the lowest empty state are means over any states that are degenerate with them. Those within 0.3 eV can differ, since a flatter band nearby can outweigh that state.", "The rest of the states lies in shells that aren't named, such as most elements' outer s, or in no orbital, as between the atoms. Most metals' empty p shells aren't projected on, so their neighbours' counts and shares take in part of that weight.", "These states are calculated without spin–orbit coupling, which would split Hf 5d and Se 4p.", "The remaining notes are on the crystal's structure and ground state.", "r²SCAN puts Cu's and Ag's filled d levels too high, so such a compound's gap is typically 0.6 to 1.1 eV too narrow, and can close."], "structure": {"cell": {"a": 8.288, "b": 3.843, "c": 9.591, "beta": 108.88}, "sites": [["K", "2e", 0.2283, 0.25, 0.256], ["Ag", "2e", 0.0708, 0.25, 0.6062], ["Hf", "2e", 0.6799, 0.25, 0.1536], ["Se", "2e", 0.7246, 0.25, 0.4388], ["S", "2e", 0.1254, 0.25, 0.8768], ["S", "2e", 0.5407, 0.25, 0.8685]], "relaxed_in": "r²SCAN", "starting_structure": "a calculated one from the Open Quantum Materials Database"}, "values": {"filled_shells": {"K 3p": {"electrons_per_atom": 6.0, "centre_eV": -14.33, "lower_mark_eV": -14.5, "upper_mark_eV": -14.1}, "Ag 4d": {"electrons_per_atom": 9.8, "centre_eV": -4.5, "lower_mark_eV": -5.6, "upper_mark_eV": -2.4}, "Hf 5d": {"electrons_per_atom": 2.6, "centre_eV": null, "lower_mark_eV": null, "upper_mark_eV": -1.9}, "Se 4p": {"electrons_per_atom": 4.8, "centre_eV": -2.68, "lower_mark_eV": -5.2, "upper_mark_eV": -0.9}, "S 3p": {"electrons_per_atom": 4.8, "centre_eV": -3.39, "lower_mark_eV": -5.2, "upper_mark_eV": -1.7}}, "shares_within_0.3_eV_of_the_valence_band_top_percent": {"Se 4p": 71, "Ag 4d": 15, "Hf 5d": 10, "S 3p": 3, "the rest": 2}, "shares_within_0.3_eV_of_the_conduction_band_bottom_percent": {"Hf 5d": 73, "S 3p": 11, "Se 4p": 1, "Ag 4d": 1, "the rest": 14}, "shares_of_the_highest_filled_state_percent": {"Se 4p": 73, "Ag 4d": 14, "Hf 5d": 9, "S 3p": 4, "the rest": 1}, "shares_of_the_lowest_empty_state_percent": {"Hf 5d": 74, "S 3p": 9, "Ag 4d": 1, "the rest": 16}}, "ground_state": {"method": "r²SCAN", "program": "our DFT code", "energy_above_hull_meV_per_atom": 9, "magnetic_order": "none"}, "notes_on_the_results": {"notes": ["Part of Hf 5d lies far down, among the s bands, which pull its lower mark down to −11.7 eV, and can pull its centre too, which comes out at −4.43 eV, so neither is given as a value.", "The highest energy at which K 3p holds most of the states is −14.22 eV, and the next band begins 0.05 eV above that."]}, "run_times": {"this_property": ["Our DFT code, r²SCAN single point with density of states (12 atoms, 128 k-points, 630-point k-mesh for the density of states): 54 s on 16 vCPUs (Intel Xeon)."]}}